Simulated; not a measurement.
{"film": "amorphous In–Ga oxide (In:Ga = 1:5)", "defect": "one H in an oxygen vacancy", "method": "Plane-wave PAW DFT in VASP 6.6.1, with the potentials In_d, Ga_d_GW, Zn, O and H, at 450 eV, in a periodic amorphous cell of about 72 metal atoms, made self-consistent at the one k-point (¼, ¼, ¼). Each run begins with a rough one in PBEsol, which in a charged cell gives a BRMIX warning, as it starts from neutral atoms. Every run is a single point at a structure that r²SCAN relaxed in our DFT code, in a cell that a learned potential had quenched. A defect's structure is a minimum from a search about one site. It needn't be the lowest there, nor its charge the stable one. The cell has one defect for about 100 O, and a uniform background cancels any charge. Its O are matched to the perfect film's by the least movement, which also names any vacant site, and a distance from the defect is from the nearest of that site and its H. r²SCAN and LAK are meta-GGAs, and HSE06 is a screened hybrid. A shift is a core electron's binding energy, as XPS sees it, less its element's mean in the perfect cell. An initial-state shift has no hole, and is that of the depth of r²SCAN's 1s level, for the metals too. A shift with the hole comes from the cost in total energy of taking an electron from one atom's O 1s, In 3d, Ga 2p or Zn 2p shell and out of the cell, while the valence electrons relax, without spin, and the atoms and the other core electrons are held. That cost less the 1s level's depth is set against its mean over eight O, or two atoms of that metal, drawn at random from the perfect cell, and the difference is added to the initial-state shift. A defect's cell is aligned with the perfect one on the levels of the half of the atoms that lie furthest from the defect. The atoms described are any hydroxyl's O, the nearest metal to any H on metal and, where electrons are trapped, the nearby metal or pair of metals whose spheres gain most s electrons in r²SCAN. Beside an H, those must also match the metals that hold the electrons in our DFT code. If that leaves no O or no metal, the most changed one is added, which is that within 4 Å whose 1s level the defect moves most, up or down. In, Ga and Zn count as bonded to O within 2.65, 2.35 and 2.5 Å, and to H within 2.45, 2.2 and 2.25, and H to O within 1.3.", "film's_making": "The film is modelled by 8 cubic, periodic and stoichiometric cells of 180 atoms, with no surface and no hydrogen of their own. A learned potential cooled each from a melt, at 10 K/ps from 1,900 to 700 K, at no pressure. r²SCAN relaxed the cells to zero pressure, though a cube keeps a shear stress of about 1 GPa, and aged them: it put a vacancy (neutral, and +2) or a proton at each O, or a hydride beside each metal atom, relaxed, undid that and relaxed again, and kept any form that was over 0.04 eV lower with no O–O or metal–metal bond. A wider search can still find lower ones. A sputtered or ALD film isn't made so, and its structure may differ.", "known_errors": "An initial-state shift can have the wrong sign beside a defect: in our first 450 or so defects, r²SCAN's hole added 0.4 to 1.0 eV at a hydroxyl, and took 0.3 to 1.0 eV from a metal with trapped electrons, 0.2 ± 0.1 from a hydride's metal and 0.1 ± 0.2 from an O beside a vacancy. Beside a charged defect that was alone, with no free carriers, the shifts would be roughly 0.2 eV higher for each positive charge and lower for each negative one, which can be 100% of them, and that isn't added. The few drawn atoms leave the zero of the shifts with a hole unsure by about 0.04 eV, or 8% of a shift of 0.5 eV. In five defects' cells, a cutoff of 600 eV or four k-points moved r²SCAN's shifts by at most 0.01 eV, or 2% of their mean size. Between gases, such shifts were within about 5% of those of PySCF with all electrons, though each metal had only two or three gases. No larger cell was tried, and no second code has repeated a film.", "lab_check": "Against hydroxyls' measured O 1s shifts in eight crystalline hydroxides and oxyhydroxides, r²SCAN's were 14% (0.16 eV) off on average, mostly too small, which passes our bar of 25%. LAK's and HSE06's were 12% off. In amorphous InGaZnO₄, ZnGa₂O₄ and ZnAl₂O₄, seven separations of O 1s from a metal's line, less the same in that metal's own oxide, were 92% (0.23 eV) off in r²SCAN, which misses that bar, though the sources themselves scatter by 0.1 to 0.3 eV. The shifts of metal–metal bonds in GaSe and InSe had the right sign and were 33% too small, but are too few for a test. No shift at a vacancy or a hydride was checked.", "series": "XPS shifts: single H atoms in oxygen vacancies in amorphous In–Ga oxide (In:Ga = 1:5)", "cell": {"name": "cell 4, site 106", "atoms_with_no_defect": "In12 Ga60 O108", "side_Å": 13.06, "film's_density_g/cm³": 5.5}, "charge": "−1", "hydrogen_is": "H on metal", "metals_about_the_vacant_site_in_the_perfect_film": "Ga4", "atoms_within_4_Å_of_the_defect_or_described_below,_by_their_numbers_in_this_cell,_xyz_in_Å": "the vacant site: 0.82 -1.03 0.81; H 179: 0.00 0.00 0.00; Ga 34: 0.58 -0.24 1.99; Ga 22: 0.51 -0.57 -1.38; Ga 62: 0.45 -2.81 0.92; O 77: 0.31 -2.45 -0.96; O 120: -1.16 2.16 0.09; Ga 46: 3.19 -0.29 0.91; O 157: 1.85 1.12 1.63; O 115: -1.23 -0.27 -2.23; O 96: 2.52 0.07 -0.85; O 152: 0.45 1.68 -2.00; O 132: 3.37 -2.17 0.54; Ga 55: -1.42 1.63 -1.79; O 86: -1.34 -2.74 1.78; O 172: 1.74 -3.46 2.31; O 122: -0.86 0.99 2.79; O 159: 3.23 -0.89 2.74; O 82: 0.44 -1.00 3.92; Ga 63: -2.04 1.81 1.64; Ga 19: -1.01 -1.99 3.43; In 5: 2.36 2.17 -1.11; O 108: 1.27 -0.97 -3.08; Ga 59: 3.45 -2.73 2.50; Ga 25: -2.50 -1.51 -2.13; O 87: -3.18 1.18 -1.35; O 99: 0.41 -4.69 0.48; O 168: -3.33 0.44 1.56; O 88: -3.40 -1.72 -0.52; Ga 12: -0.44 3.90 0.08; Ga 45: -3.94 -0.01 -0.11; O 95: 1.50 3.70 0.15", "about_this_form": ["A wider search in r²SCAN has since found a lower form at this site and charge.", "In r²SCAN this form's highest filled level lies over the conduction edge or within 0.3 eV of it, so in a larger cell the band may take its electrons.", "Its H is bonded as at charge +1, and metals nearby trap the two further electrons. Except in Ga-rich films with no In, such forms nearly always lie over their site's form at +1 in HSE06, even with the Fermi level at the conduction edge."], "atoms": [{"line": "O 1s of atom 82", "is": "the most changed O within 4 Å", "neighbours_(and_how_many_O_each_metal_has)": "Ga at 1.82 Å (4 O), Ga at 1.83 Å (4 O), Ga at 2.08 Å (3 O)", "from_the_defect_Å": 3.13, "in_the_perfect_film": "Ga at 1.83 Å (4 O), Ga at 1.87 Å (4 O), Ga at 1.89 Å (4 O)", "moved_from_there_Å": 0.23, "initial-state_shift_in_r²SCAN_eV": 0.06, "of_which_the_change_from_the_perfect_film_eV": -0.73, "shift_with_the_hole_eV": {"r²SCAN": -0.16, "LAK": -0.18, "HSE06": -0.19}}, {"line": "Ga 2p of atom 22", "is": "the nearest metal to an H on metal", "neighbours": "O at 1.90, 1.94, 1.95, 2.17 and 2.33 Å; H at 1.58 Å; nearest metal Ga at 2.96 Å", "from_the_defect_Å": 1.58, "in_the_perfect_film": "O at 1.88, 1.90, 1.92, 1.96 and 2.11 Å; nearest metal Ga at 2.99 Å", "moved_from_there_Å": 0.33, "initial-state_shift_in_r²SCAN_eV": -0.59, "of_which_the_change_from_the_perfect_film_eV": -0.54, "shift_with_the_hole_eV": {"r²SCAN": -0.93, "LAK": -0.9, "HSE06": -1.01}}, {"line": "Ga 2p of atom 34", "is": "a metal with a share of the trapped electrons", "neighbours": "O at 1.89, 2.05 and 2.08 Å; H at 2.08 Å; nearest metal Ga at 2.77 Å", "from_the_defect_Å": 1.44, "in_the_perfect_film": "O at 1.79, 1.86, 1.89 and 1.91 Å; nearest metal Ga at 2.93 Å", "moved_from_there_Å": 0.46, "s_electrons_gained_in_r²SCAN": 0.16, "initial-state_shift_in_r²SCAN_eV": -0.06, "of_which_the_change_from_the_perfect_film_eV": -0.25, "shift_with_the_hole_eV": {"r²SCAN": -0.79, "LAK": -0.77, "HSE06": -0.86}}, {"line": "Ga 2p of atom 62", "is": "a metal with a share of the trapped electrons", "neighbours": "O at 1.91, 1.92, 1.99 and 2.01 Å; nearest metal Ga at 2.80 Å", "from_the_defect_Å": 1.83, "in_the_perfect_film": "O at 1.89, 1.89, 1.97, 1.97 and 1.97 Å; nearest metal Ga at 2.82 Å", "moved_from_there_Å": 0.2, "s_electrons_gained_in_r²SCAN": 0.05, "initial-state_shift_in_r²SCAN_eV": -0.24, "of_which_the_change_from_the_perfect_film_eV": 0.07, "shift_with_the_hole_eV": {"r²SCAN": -0.87, "LAK": -0.89, "HSE06": -0.92}}], "other_atoms_within_4_Å": {"columns": "the atom (and its neighbours), its distance from the defect in Å, its initial-state shift in r²SCAN, and the change in that from the perfect film, in eV", "rows": ["O 77 (Ga3) 2.33 -0.11 0.03", "O 120 (Ga3) 2.45 -0.46 -0.24", "Ga 46 (5 O) 2.48 -0.17 -0.22", "O 157 (InGa2, was InGa) 2.52 -0.24 0.20", "O 115 (Ga3) 2.56 -0.53 -0.47", "O 96 (In2Ga2) 2.61 -0.19 -0.40", "O 152 (InGa3, was InGa2) 2.65 -0.45 0.01", "O 132 (Ga3) 2.81 -0.66 -0.18", "Ga 55 (5 O) 2.81 -0.09 0.04", "O 86 (InGa2) 2.92 0.07 -0.25", "O 172 (Ga3) 3.01 -0.37 -0.14", "O 122 (Ga3) 3.08 0.23 -0.32", "O 159 (Ga3) 3.09 -0.47 -0.34", "Ga 63 (4 O) 3.19 0.04 -0.14", "Ga 19 (4 O) 3.33 0.20 -0.23", "In 5 (6 O) 3.39 0.22 0.18", "O 108 (InGa2) 3.47 -0.64 -0.07", "Ga 59 (5 O) 3.56 -0.48 -0.24", "Ga 25 (4 O) 3.62 0.07 -0.32", "O 87 (InGa2) 3.65 -0.36 -0.26", "O 99 (Ga3) 3.70 -1.03 -0.06", "O 168 (Ga3) 3.70 0.79 -0.08", "O 88 (InGa2) 3.85 0.57 -0.10", "Ga 12 (5 O) 3.93 -0.10 -0.07", "Ga 45 (4 O) 3.94 0.11 -0.09", "O 95 (In2Ga2) 4.00 0.40 0.08"]}, "initial-state_shifts_in_r²SCAN_of_the_cell's_107_O": {"mean_change_from_the_perfect_film_of_the_18_within_4_Å_eV": -0.18, "greatest_eV": {"here": 0.97, "at_the_same_sites_in_the_perfect_film": 1.01}, "number_over_+0.8_eV": {"here": 1, "at_the_same_sites_in_the_perfect_film": 3}}, "rough_addition_to_the_shifts_beside_the_defect_if_it_were_alone,_with_no_background_or_free_carriers,_as_a_point_charge_in_the_film's_calculated_static_permittivity_eV": -0.22, "mean_seconds_for_one_hole_on_16_vCPUs,_with_the_last_two_starting_from_r²SCAN's_orbitals": {"the start in PBEsol": 237, "r²SCAN": 374, "LAK": 452, "HSE06": 2680}, "run_times": ["r²SCAN ground state, with core levels and field gradients, in VASP, 2 runs (180 atoms): 686 to 957 s each on 16 vCPUs (AMD EPYC, Intel Xeon).", "single points with a core hole in r²SCAN, then LAK, then HSE06, in VASP, 4 runs (180 atoms): 3,255 to 4,248 s each on 16 vCPUs (AMD EPYC, Intel Xeon).", "LAK ground state, with core levels and field gradients, in VASP (180 atoms): 856 s on 16 vCPUs (AMD EPYC).", "HSE06 ground state, with core levels and field gradients, in VASP (180 atoms): 2,359 s on 16 vCPUs (AMD EPYC)."]}